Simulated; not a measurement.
{"formula": "Sr2Pt4Sn3Sb", "space_group": "P-4m2", "property": "optical response and colour of a metal", "method": {"name": "r²SCAN", "program": "dft", "known_error": "In our tests on 21 metals, its reflectance near 633 nm missed the measured one by 4 percentage points in the median, but by 19 to 28 in copper, TiN and AuAl₂, and in an earlier test by 38 in VN."}, "notes": ["The spectrum is that of independent particles, without local fields or spin–orbit coupling. The free electrons' damping isn't calculated, but taken as 0.1 eV. The transitions between bands are smeared by 0.1 eV, and their lifetimes, which would smooth peaks and dips, are left out.", "A reflectance is a flat surface's at normal incidence, and the colour is that of its mirror reflection in daylight. They and ε are means over polarisations. The film is free-standing and has that mean ε, and the sunlight is AM1.5G. The sphere is far smaller than the wavelength, and a value for a range is a mean over photon energy.", "The lowest plasmon is taken as the first energy at which ε₁ rises through zero with an ε₂ under 2, or under 5 if that zero is sharp. The strongest peak of energy loss can lie far higher. Over 8 eV ε₁ often grazes zero, so the plasmon can be many eV wide, and another zero could have counted. Its energy hasn't been tested against measurement."], "values": {"unscreened_plasma_energy_of_free_electrons_eV": 4.42, "least_unscreened_plasma_energy_over_polarisations_eV": 2.06, "polarisation_of_plasmon_and_onset": "across c", "lowest_plasmon_eV": 11.84, "interband_onset_eV": null, "reflectance_percent": {"450 nm": 47, "550 nm": 60, "633 nm": 64, "650 nm": 64}, "permittivity_at_633_nm": {"ε1": -9.3, "ε2": 15}, "interband_ε2": {"0.5 eV": 51, "0.75 eV": 42, "1 eV": 35, "1.25 eV": 33, "1.5 eV": 22, "2 eV": 13, "3 eV": 5.8, "5 eV": 7.0}, "plasmonic_quality_−ε1/ε2_at_633_nm": 0.64, "colour_CIELAB": {"L*": 82, "a*": -1, "b*": 12, "C*": 12}, "sunlight_absorbed_by_an_opaque_piece_percent": 37, "daylight_through_a_10_nm_film_percent": 36, "width_of_hyperbolic_range_eV": 0.0, "absorption_of_a_small_sphere_in_water_um2_per_um3": {"400 to 700 nm": 30, "700 to 1350 nm": 5.0}, "mean_interband_ε2_from_800_to_2500_nm": 36}, "structure": {"cell": {"a": 4.719, "c": 10.474}, "sites": [["Sr", "2g", 0, 0.5, 0.2448], ["Pt", "1a", 0, 0, 0], ["Pt", "1b", 0.5, 0.5, 0], ["Pt", "2g", 0, 0.5, 0.6245], ["Sn", "1c", 0.5, 0.5, 0.5], ["Sn", "2g", 0, 0.5, 0.8786], ["Sb", "1d", 0, 0, 0.5]], "relaxed_in": "r²SCAN", "starting_structure": "a calculated one from the Alexandria database"}, "ground_state": {"method": "r²SCAN", "program": "dft", "energy_above_hull_meV_per_atom": 37, "magnetic_order": "none"}, "notes_on_the_results": {"notes": ["The free electrons' plasma energy is 4.42 eV (5.2 across c and 2.1 along c). The plasmon is given for light polarised across c, where the crystal conducts best. That polarisation's ε₁ first rises through zero at 3.70 eV, but with an ε₂ of 5.9 that is too damped to count as a plasmon. The lowest zero that is sharp, or has little loss, is the plasmon at 11.84 eV.", "Up to 8 eV, the mean ε₂ of the transitions between bands has a local peak of 8.2 at 5.6 eV. For light polarised across c, the ε₂ of the transitions between bands is already over 1 at 0.3 eV, the lowest energy that is looked at, so no onset is given. A clear window, in which it stays under 1 just above the plasmon, is looked for only where the plasmon lies under 5 eV.", "Between 0.5 and 5 eV, a small sphere of it in water absorbs with its most prominent peak at 2.84 eV, where its cross-section for each volume is 48 μm² per μm³ and ε is −1.3 + 4.7i for the polarisation that absorbs most. The sphere's plasmon needs ε₁ near −3.5 and a small ε₂.", "From 0.3 eV, the lowest energy that is looked at, to 1.17 eV, ε₁ is negative for one polarisation and positive for another, and that is the widest of several such stretches. But to count as hyperbolic it has to be larger in size than ε₂ in both, and no such range is 0.05 eV wide. Within that stretch it comes nearest at 0.60 eV, where ε is −66 + 56i across c and 26 + 48i along c."]}, "run_times": {"this_property": ["r²SCAN single point with independent-particle optics (10 atoms, 294 k-points, 147-point k-mesh for the optics, 174 bands, k·p interpolation between the k-points): 1.9 min on 4 vCPUs (AMD EPYC)."]}}